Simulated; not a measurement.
{"formula": "KNdP4O12", "space_group": "P2_1", "property": "refractive index and optical absorption", "method": {"name": "r²SCAN by independent particles, moved to HSE06's gap, without excitons, local fields, phonons or spin–orbit coupling", "program": "our DFT code"}, "notes": ["The 4f electrons of Nd are held in the core, so every transition from or to them is missing, and the real crystal can absorb light below these onsets.", "The onsets share the error of HSE06's gap. In our tests on 19 crystals other than halides to which it gave over 6 eV, HSE06 missed the measured gap, mostly an edge of absorption, by 0.65 eV on average, and was usually too narrow.", "The remaining notes are on the crystal's structure and ground state.", "Nd is calculated as trivalent, with its 4f electrons held in the core, so their moment and levels are left out. Its PAW file is pslibrary's, regenerated with an added f projector that was set by agreement with VASP.", "The gap in r²SCAN is usually too narrow, but the 4f levels that are left out, above all Pr's and Tb's, can really lie inside a wide gap, and make the real one narrower still."], "structure": {"cell": {"a": 7.301, "b": 8.473, "c": 8.022, "beta": 91.95}, "sites": [["K", "2a", 0.2305, 0.0117, 0.2798], ["Nd", "2a", 0.2649, 0.6967, 0.7572], ["P", "2a", 0.0659, 0.0732, 0.901], ["P", "2a", 0.121, 0.4435, 0.3973], ["P", "2a", 0.3979, 0.2755, 0.8963], ["P", "2a", 0.501, 0.5486, 0.3803], ["O", "2a", 0.0365, 0.2896, 0.3501], ["O", "2a", 0.0424, 0.5793, 0.2753], ["O", "2a", 0.0648, 0.604, 0.9641], ["O", "2a", 0.1099, 0.501, 0.5716], ["O", "2a", 0.1841, 0.9316, 0.9258], ["O", "2a", 0.1871, 0.228, 0.874], ["O", "2a", 0.331, 0.9488, 0.6127], ["O", "2a", 0.3298, 0.4353, 0.3448], ["O", "2a", 0.4162, 0.4356, 0.823], ["O", "2a", 0.4622, 0.2458, 0.0718], ["O", "2a", 0.4696, 0.6499, 0.5285], ["O", "2a", 0.4914, 0.652, 0.2144]], "relaxed_in": "r²SCAN", "starting_structure": "a measured one from the Crystallography Open Database"}, "values": {"refractive_index_at_long_wavelengths": 1.59, "electronic_permittivity": 2.54, "refractive_index_at_589_nm": 1.61, "birefringence_at_long_wavelengths": 0.008, "birefringence_at_589_nm": 0.009, "abbe_number": 78, "onset_of_direct_absorption_at_1_per_μm_eV": 7.92, "onset_above_band_gap_eV": 0.51, "onset_of_direct_absorption_at_10_per_μm_eV": 8.66, "direct_absorption_at_589_nm_per_μm": 0, "efficiency_of_an_ideal_solar_cell_0.5_μm_thick_by_direct_absorption_percent": 0.0}, "measured": ["Measured: refractive index 1.6 (monoclinic)."], "ground_state": {"method": "r²SCAN", "program": "our DFT code", "energy_above_hull_meV_per_atom": 0, "magnetic_order_without_4f_moments": "none"}, "notes_on_the_results": {"notes": ["Every transition is moved up by 1.17 eV, which makes the least direct gap 7.42 eV, as in HSE06. That is also its band gap, to within 0.02 eV.", "The transition across r²SCAN's least direct gap, at Γ, is weak: its Kane energy 2|p|²/m is 0.15 eV, as a mean over polarisations. The first transition at that point whose mean Kane energy is 1 eV or more lies 1.32 eV higher.", "Direct absorption that is under 1 per μm, but can still matter in a thick piece, begins at the least direct gap of 7.42 eV.", "Some polarisation reaches 1 per μm at 7.80 eV, and at 8.01 eV all of them do, a spread of 0.21 eV. The first polarisation lies at 38° from c and the last at 28° from a, 78° apart.", "Up to 14 eV, the mean ε₂, smoothed, has a peak of 2.8 at 11.8 eV."], "on_the_method": {"known_error": "We have no test with 4f electrons held in the core, and in our tests on 54 other crystals with direct gaps over 1.2 eV, it missed the refractive index measured below the gap by 3% on average."}}, "run_times": {"this_property": ["Our DFT code, HSE06 single point with band energies (36 atoms, 16 k-points, bands at 4 k-points): 5.7 min on 16 vCPUs (AMD EPYC).", "Our DFT code, r²SCAN single point with independent-particle optics, 2 runs (36 atoms, 36 k-points): 33 s (1 k-point for the optics, 84 empty bands) and 7.6 min (124 empty bands) on 16 vCPUs (AMD EPYC).", "Together these used 3.7 vCPU-hours."]}}